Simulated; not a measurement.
{"formula": "C28H18Br4CuF2N2O2", "space_group": "C2", "property": "orbital make-up of the electronic states", "method": {"name": "r²SCAN+rVV10, with Löwdin's projections of the states", "program": "our DFT code", "known_error": "In our tests on 61 crystals, our DFT code and VASP agreed within 0.05 eV on a centre and 1 point on a share nine times in ten, but another choice of orbitals often changes a share by 10 to 60% of itself, and typically moves a centre by 0.1 eV, or by 0.3 for an early metal's d and 0.7 for a metal's p."}, "notes": ["Our DFT code projects the states on free atoms' orbitals, made orthogonal by Löwdin's method, and our own script averages over energy, so counts and shares are approximate.", "A shell's centre is the mean energy of the middle 80% of its filled states, over all its element's atoms, and its marks are the means around their 10% and 90% points. Its count includes its share of the bonds, so a formally empty shell has one too.", "Energies are from the valence-band top, and states are counted down to −12 eV. A shell may have gaps between its marks, so its centre is a mean and needn't be a level. Weight in a distant band can pull a mark far out, and the centre too.", "The shares of the highest filled and the lowest empty state are means over any states that are degenerate with them. Those within 0.3 eV can differ, since a flatter band nearby can outweigh that state.", "The rest of the states lies in shells that aren't named, such as most elements' outer s, or in no orbital, as between the atoms. Most metals' empty p shells aren't projected on, so their neighbours' counts and shares take in part of that weight.", "These states are calculated without spin–orbit coupling, which would split Br 4p.", "The remaining notes are on the crystal's structure and ground state.", "Without a U, the gap in r²SCAN+rVV10 of a compound with moments on an open d shell can be several times too narrow.", "r²SCAN+rVV10 can choose the wrong magnetic order, or give one to a crystal that really has none."], "caution": "Some of these results are doubtful; see the notes after them.", "values": {"filled_shells": {"N 2p": {"electrons_per_atom": 3.5, "centre_eV": -4.97, "lower_mark_eV": -8.9, "upper_mark_eV": -1.2}, "H 1s": {"electrons_per_atom": 0.7, "centre_eV": -6.27, "lower_mark_eV": -10.3, "upper_mark_eV": -3.3}, "Cu 3d": {"electrons_per_atom": 9.3, "centre_eV": -2.32, "lower_mark_eV": -4.8, "upper_mark_eV": -0.9}, "C 2p": {"electrons_per_atom": 2.7, "centre_eV": -5.43, "lower_mark_eV": -9.8, "upper_mark_eV": -1.4}, "O 2p": {"electrons_per_atom": 4.7, "centre_eV": -4.26, "lower_mark_eV": -8.2, "upper_mark_eV": -0.6}, "Br 4p": {"electrons_per_atom": 5.0, "centre_eV": -2.86, "lower_mark_eV": -5.9, "upper_mark_eV": -1.3}, "F 2p": {"electrons_per_atom": 5.3, "centre_eV": -6.25, "lower_mark_eV": -9.4, "upper_mark_eV": -3.5}}, "shares_within_0.3_eV_of_the_valence_band_top_percent": {"C 2p": 43, "O 2p": 22, "Br 4p": 15, "Cu 3d": 10, "N 2p": 7, "H 1s": 1, "the rest": 3}, "shares_within_0.3_eV_of_the_conduction_band_bottom_percent": {"Cu 3d": 55, "O 2p": 18, "N 2p": 10, "C 2p": 5, "H 1s": 3, "Br 4p": 1, "the rest": 8}, "shares_of_the_highest_filled_state_percent": {"C 2p": 44, "O 2p": 21, "Br 4p": 15, "Cu 3d": 10, "N 2p": 7, "H 1s": 1, "F 2p": 1, "the rest": 2}, "shares_of_the_lowest_empty_state_percent": {"Cu 3d": 55, "O 2p": 18, "N 2p": 10, "C 2p": 5, "H 1s": 3, "Br 4p": 1, "the rest": 8}, "other_spins_edge_below_the_valence_band_top_eV": 0.02, "other_spins_edge_above_the_conduction_band_bottom_eV": 0.9, "top_and_bottom_have_opposite_spins": false}, "structure": {"cell": {"a": 14.7, "b": 9.147, "c": 11.233, "beta": 122.2}, "sites": [["N", "4c", 0.0324, -0.0055, 0.8616], ["H", "4c", -0.0033, 0.5947, 0.6436], ["H", "4c", 0.019, 0.9262, 0.3431], ["H", "4c", 0.0442, 0.7455, 0.1186], ["H", "4c", 0.0862, 0.0795, 0.3303], ["H", "4c", 0.0854, 0.3333, 0.4784], ["H", "4c", 0.139, 0.9028, 0.819], ["H", "4c", 0.1816, 0.3557, 0.0299], ["H", "4c", 0.1964, 0.5999, 0.1449], ["H", "4c", 0.2369, 0.4842, 0.5071], ["Cu", "2a", 0, 0.066, 0], ["C", "4c", 0.0534, 0.9719, 0.2851], ["C", "4c", 0.0739, 0.5626, 0.7338], ["C", "4c", 0.0805, 0.4643, 0.8335], ["C", "4c", 0.1253, 0.7669, 0.2062], ["C", "4c", 0.1284, 0.9569, 0.8976], ["C", "4c", 0.1434, 0.877, 0.3021], ["C", "4c", 0.1678, 0.6166, 0.7514], ["C", "4c", 0.1669, 0.3167, 0.5665], ["C", "4c", 0.1782, 0.4279, 0.9509], ["C", "4c", 0.2098, 0.6841, 0.2203], ["C", "4c", 0.1877, 0.2121, 0.6667], ["C", "4c", 0.2261, 0.9851, 0.0298], ["C", "4c", 0.2285, 0.0765, 0.1345], ["C", "4c", 0.2477, 0.8994, 0.4166], ["O", "4c", 0.144, 0.1247, 0.1286], ["Br", "4c", 0.0466, 0.3778, 0.1948], ["Br", "4c", 0.1635, 0.7486, 0.6182], ["F", "4c", 0.1042, 0.1347, 0.6532]], "relaxed_in": "r²SCAN+rVV10", "starting_structure": "a measured one from the Crystallography Open Database"}, "ground_state": {"method": "r²SCAN+rVV10", "program": "our DFT code", "energy_above_hull_meV_per_atom": 310, "magnetic_order": "ferromagnetic", "kind_of_order_is_decided_in_this_method": false}, "notes_on_the_results": {"notes": ["What a shell has below the lowest energy that is counted, as in the 2s bands of N, O and F, is left out, so its count can be short. That limit may run through a band here, so the marks and centres of H 1s may depend on it.", "The remaining notes are on the crystal's structure and ground state.", "Its volume ends 6% smaller than in the measured structure from which it began. The calculation leaves out thermal and zero-point expansion.", "The magnetic order is undecided, since the lowest states are too close to rank with confidence. The spins lie 8.7 Å or more apart and hardly couple, so they would be paramagnetic at all but the lowest temperatures."]}, "run_times": {"this_property": ["Our DFT code, r²SCAN+rVV10 single point with density of states (57 atoms, 4×4×4 k-mesh, 8×8×8 k-mesh for the density of states, spin-polarised): 25 min on 16 vCPUs (Intel Xeon)."]}}